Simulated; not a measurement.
{"formula": "YSeF", "space_group": "P2_1/m", "property": "point defect", "of": {"defect": "interstitial F"}, "method": {"name": "r²SCAN supercell at one k-point, searched from several starting structures in PBEsol, relaxed in VASP, given its energies by single points in our DFT code, corrected for its size, and set against HSE06's band edges", "program": "VASP 6.6.1 for the supercells' structures, with our DFT code for their energies, our DFT code for the band edges and the permittivity, and pydefect 0.10.1 for the correction", "known_error": "This sort of defect wasn't checked systematically, but donors' levels deeper than 0.1 eV were 0.4 eV from measured ones on average, and anion vacancies' 0.6 eV; formation energies were 0.5 eV off for Schottky and Frenkel pairs, nearly all in halides, and a like calculation of neutral oxygen vacancies was 0.8 eV off. All those tests but the oxygen vacancies' had VASP's energies for the supercells, and not our DFT code's. The cells weren't relaxed again in our DFT code, which would usually change the energies only slightly."}, "notes": ["Charges from +1 to −1 were calculated, in a supercell of 72 atoms whose images lie 10.0 Å apart. There, at one mean-value k-point, away from Γ, VASP relaxed nine defect structures with PBEsol, and then, with r²SCAN, the best at each charge that the defect held. A relaxation stops, often at its first step in the second functional, once it is predicted to gain under 4 meV more in the first or 8 meV in the second, and that gain is counted. One that runs out of steps may have up to 50 meV left. The size correction (after Kumagai and Oba) uses a static permittivity of 12.8 to 13.7 by axis.", "Only its likeliest places were calculated, so a lower one may have been missed. Only the nearest neighbours are listed, so longer bonds may be left out. HSE06 often makes so wide a gap too narrow, by a few tenths of an eV or, in the widest, by over 2 eV, so levels may lie further from one edge or both than is given, and one just inside the true gap may be missed. The edges' error also passes into the formation energies of charged states, and of those with a shallow or localised carrier.", "The remaining notes are on the crystal's structure and ground state.", "The gap in r²SCAN is typically 20 to 30% too narrow, by our tests."], "caution": "Some of these results are doubtful; see the notes after them.", "values": {"host_band_gap_eV": 3.05, "stable_charges": [1, -1], "further_charges_may_be_stable": true, "transition_levels": [{"charges": "+1/-1", "above_valence_band_eV": 0.73, "below_conduction_band_eV": 2.32}], "formation_energy_with_fermi_level_at_valence_band_top_eV": {"+1": 1.25, "-1": 2.71}, "formation_energy_with_fermi_level_in_mid_gap_eV": 1.18, "growth_for_these_energies": {"favours_the_defect": "most", "chemical_potentials_from_elements_at_0_K_eV": {"F": -4.15}, "in_equilibrium_with": ["the phases into which the crystal would decompose, in its place", "elemental Se", "solid YF₃ from the Materials Project", "solid Y₂Se₃ from the Materials Project"]}, "opposite_growth": {"chemical_potentials_from_elements_at_0_K_eV": {"F": -5.4}, "in_equilibrium_with": ["the phases into which the crystal would decompose, in its place", "solid YF₃ from the Materials Project", "solid Y₂Se₃ from the Materials Project", "solid Y₃Se₄ (structure by analogy)"], "adds_to_formation_energy_eV": 1.25}}, "structure": {"cell": {"a": 9.982, "b": 4.086, "c": 13.033, "beta": 104.73}, "sites": [["Y", "2e", 0.0389, 0.25, 0.3799], ["Y", "2e", 0.377, 0.25, 0.8864], ["Y", "2e", 0.5443, 0.25, 0.3726], ["Y", "2e", 0.8831, 0.25, 0.8609], ["Se", "2e", 0.1602, 0.25, 0.9885], ["Se", "2e", 0.3289, 0.25, 0.4819], ["Se", "2e", 0.5868, 0.25, 0.7708], ["Se", "2e", 0.7579, 0.25, 0.2642], ["F", "2e", 0.0859, 0.25, 0.2062], ["F", "2e", 0.5503, 0.25, 0.0444], ["F", "2e", 0.9128, 0.25, 0.6935], ["F", "2e", 1.0189, 0.25, 0.5501]], "relaxed_in": "r²SCAN", "starting_structure": "a calculated one from the Materials Project"}, "ground_state": {"method": "r²SCAN", "program": "our DFT code", "energy_above_hull_meV_per_atom": 12, "magnetic_order": "none"}, "notes_on_the_results": {"notes": ["Aligned by the mean electrostatic potential, HSE06's valence-band top lies 0.29 eV below r²SCAN's, and its conduction-band bottom 0.19 eV above r²SCAN's, whose gap is 2.58 eV with the supercell's settings. Unless it is said below, a deep level stays put while those edges move, so its depth changes by that edge's shift.", "The formation energies and levels are from single points in our DFT code with r²SCAN, at the same k-point, on the structures that VASP relaxed: the perfect cell's and the defect's at charges of +1, 0 and −1, and also as the trapped hole distorts it. The elements' energies are our DFT code's too, as the chemical potentials are. The structures, the spins, the orbitals that decide which states count and the relaxation that follows a capture are VASP's. So are r²SCAN's own gap and band edges above.", "The level (+1/−1) takes more than one electron at once, but there the charge 0 lies 0.09 eV higher with its hole self-trapped (and its self-interaction taken out), so near that a negative U isn't shown.", "At a charge of −1, it has 3 Y at 2.31 to 2.35 Å and 4 Se at 2.72 to 2.81 Å. At a charge of +1, it has 2 Y at 2.26 to 2.34 Å and 1 Se at 2.56 Å, and one Se atom has moved 1.4 Å away from it.", "These energies put the crystal 12 meV per atom above its competing phases of other formulas, which is within the functional's error, so it is taken as level with them, which narrows the chemical potentials' range or fixes them. From its element at 0 K, whatever else that would form, it costs 4.15 eV less.", "The following capture's numbers are only for information, and aren't settled, since one of its two states is never stable. At a charge of 0 the defect can capture an electron from the conduction-band bottom, which frees 2.42 eV. The atoms then move, by 13.4 amu^½ Å in mass-weighted distance, and give 1.52 eV to phonons, so the emission peaks at 0.90 eV. Of that relaxation, 0.21 eV is the correction for the cell's size, mostly for the ions' polarisation beyond it. The motion and its forces are only those within the cell. By the forces that set off that motion, the phonons' mean energy is 18 meV, and so the Huang–Rhys factor is 84. That makes the band 0.39 eV wide at half its height in the cold, and 0.67 eV at 300 K. The two states' parabolas cross 0.13 eV up, which is the classical barrier to capture without light. Any error in HSE06's gap passes into these energies. This capture is at the level (0/−1), 0.64 eV above the valence-band top and 2.42 eV below the conduction-band bottom. That isn't among the levels above, since the state at a charge of 0 misses being stable by 0.09 eV where it comes nearest. In that state the hole traps itself. It is shared by two Se, which close from 3.81 to 3.01 Å and hold 46% and 22% of its orbital.", "With the Fermi level at the valence-band top, the formation energy is 2.07 eV at a charge of 0. By these runs that charge is never stable.", "F₂ is taken as no richer than at 1000 K and 1 bar, and all else is at 0 K. With the Fermi level less than 0.35 eV below the conduction-band bottom its energy is below zero, so it would form until it had pushed the Fermi level back."]}, "run_times": {"this_property": ["Our DFT code, r²SCAN single point (24 atoms, 18 k-points): 19 s on 4 vCPUs (AMD EPYC).", "Our DFT code, HSE06 single point with band energies (24 atoms, 18 k-points, bands at 2 k-points): 4.5 min on 16 vCPUs (AMD EPYC).", "Our DFT code, r²SCAN single point with band energies (24 atoms, 36 k-points, bands at 4 k-points): 11 s on 16 vCPUs (AMD EPYC).", "Our DFT code, r²SCAN DFPT Γ-point phonons, permittivity and Born charges with their ground state (24 atoms, 36 k-points, further k-points of its own for the field's response): 3.0 min on 16 vCPUs (AMD EPYC).", "pydefect, finite-size charge corrections, 21 runs: 2 to 4 s each on 4 vCPUs, summing to 50 s.", "Our DFT code, r²SCAN single point, 5 runs (1 k-point): from 29 s (73 atoms, charged cell) to 2.9 min (73 atoms, spin-polarised) on 4 vCPUs (Intel Xeon), summing to 7.6 min.", "Our DFT code, r²SCAN single point with band energies (24 atoms, 36 k-points, bands at 13 k-points): 63 s on 4 vCPUs (Intel Xeon).", "Its runs, timed or not, include those on the perfect crystal, and any on an element, but not those behind its hull of competing phases."]}}